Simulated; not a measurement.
{"step": "CH2NH2* → CH2* + NH2*", "face": "Co(0001)", "about": "Part of a network of reactions for the thermal atomic layer deposition of Co on itself. The slab was cut from the crystal at rev-vdW-DF2's lattice (a = 2.478, c = 4.003 Å), and is 6.0 Å thick, with its lowest 50% of atoms held. It's a magnet in rev-vdW-DF2, with up to 1.7 μB on an atom, and the learned potentials that proposed its structures take no spin. In rev-vdW-DF2's tests of this slab with Cl, CO and an adatom, a finer k-mesh than the energies' moved an energy of adsorption by up to 0.02 eV (1.2%), a wider cell (where the site was the same) by 0.01 eV (0.7%), and more held layers by 0.02 eV (0.9%), where the percentages are of those energies' mean size. r²SCAN+rVV10 makes the clean slab a stronger magnet than rev-vdW-DF2 does (1.80 μB an atom against 1.67), and can stand apart on it: counted from CH₄ and H₂, it puts a C atom 0.67 eV higher, against at most 0.13 on the pure metals without spin.", "method": "Plane-wave PAW DFT in our DFT code. rev-vdW-DF2 made the structures and vibrations, from starts that learned potentials proposed, and r²SCAN+rVV10, optB88-vdW and RPBE are single points on those structures. optB88-vdW is close kin to rev-vdW-DF2, so their agreement shows little, and RPBE has no dispersion, so it binds large fragments too weakly. A star marks what is adsorbed. Each fragment is alone in its cell on a clean face, where a film that grows is crowded and rough. Energies are electronic, with no zero-point energy unless they say so. The slab is Co64, with its lowest 32 atoms held, in a cell of 0.85 nm² by 22.5 Å, with a dipole correction. Its k-mesh is 2×2 shifted for structures and 3×3 shifted for energies, which are extrapolated from a Gaussian smearing of 0.2 eV. Each energy had a search for lower electronic states. rev-vdW-DF2's also tested for a magnet, and the other methods have spin only where it found one. Wavenumbers are with the slab held still, so by the reduced mass the stretch of a bond to one of its atoms is too low, by up to about half where that atom is much the lighter. Reactants and products are each at their lowest found, and apart, from runs that aren't among those timed here. Atoms count as bonded within 1.22 times the sum of their covalent radii plus 0.1 Å, and hollows of different stacking aren't told apart.", "search": "The learned potential PET-MAD began 18 scans and 40 guesses with the bonds half made, and refined the lowest, which it also tried at 24 other places. Another learned potential climbed from 32 copies of the lowest tops. DFT tried 4 of the lowest paths, and a lower one may exist. Moves between sites and conformers are taken to be faster than the step. One calculator jumped between all these structures, which is the likely cause of any warning on its trajectory's energy.", "known_errors": ["Against 15 barriers of small molecules on Ru, Rh, Ir and NiAl, derived from measurements (three are those of functionals that match molecular beams, one of them RPBE), the mean absolute error was 0.41 eV (46% of the mean size) in rev-vdW-DF2, 0.50 (55%) in r²SCAN+rVV10, 0.35 (39%) in optB88-vdW and 0.16 (18%) in RPBE. On average rev-vdW-DF2 put the 7 from the gas 0.56 eV (77%) too low, the 5 splittings on the surface 0.29 eV (31%) too low and the 3 recombinations 0.28 eV (22%) too high. In rev-vdW-DF2, 29 differences between them of over 0.2 eV (0.87 on average) were 58% off, and 86% had the right sign. So rev-vdW-DF2 missed our pass mark (0.2 eV and 25%, with differences under 50% off and 85% right in sign). RPBE met it. Trends between faces are barely tested. No measured case had a halogen, a precursor or a large ligand, or was on Mo or a silicide.", "A random 162 steps were searched again on PET-MAD alone, about three times as hard and from another seed. In rev-vdW-DF2 its top was over 0.1 eV lower (about 14% of a typical barrier) in 24, and that much higher in 11. Only 10 of the lower ones were converged saddles that lead to the products, and those were at most 0.5 eV lower.", "As a test of the program alone, VASP made r²SCAN+rVV10 single points on the same structures for 1099 steps of smaller fragments without spin. Its barriers differed from our DFT code's by a mean 0.004 eV (0.6% of their mean size), and by at most 0.03."], "outcome": "The top is a saddle that was converged on DFT's forces, with a negative curvature along its mode. DFT relaxations from its two sides gave the structures before and after it. Those could stop at 0.05 eV/Å, so either may be a shelf and no true minimum.", "top_above_the_reactants_eV": {"rev-vdW-DF2": 0.93, "r²SCAN+rVV10": 0.94, "optB88-vdW": 0.93, "RPBE": 0.99, "range": "0.06 eV, 6% of their mean size (0.01 eV without RPBE)"}, "reaction_energy_eV": {"rev-vdW-DF2": -0.16, "r²SCAN+rVV10": -0.14, "optB88-vdW": -0.16, "RPBE": -0.08, "range": "0.08 eV, 59% of their mean size (0.02 eV without RPBE)", "signs": "agree"}, "rates": {"about": "By transition-state theory, at kT/h over the highest in free energy of the top and the two sides, with no tunnelling, diffusion or count of equivalent paths. Where two fragments meet, a constant is per site, and is to be multiplied by both coverages. The adsorbate's atoms vibrate harmonically on a rigid slab, with imaginary modes and those under 50 cm⁻¹ raised to that, which understates the entropy of what is loosely bound.", "°C": [200, 300, 400], "forward": {"rev-vdW-DF2_zero_point_change_to_the_top_eV": -0.11, "rev-vdW-DF2_prefactor_over_the_top_at_300_°C_per_s": "7.7e+12", "log10_rate_constant_per_s": {"rev-vdW-DF2": [4.1, 5.7, 6.8], "r²SCAN+rVV10": [4.0, 5.6, 6.7], "optB88-vdW": [4.0, 5.7, 6.8], "RPBE": [3.4, 5.1, 6.3], "range": [0.7, 0.6, 0.5], "range_without_RPBE": [0.1, 0.1, 0.1]}}, "backward": {"rev-vdW-DF2_zero_point_change_to_the_top_eV": 0.03, "rev-vdW-DF2_prefactor_over_the_top_at_300_°C_per_s": "8.6e+12", "log10_rate_constant_per_s": {"rev-vdW-DF2": [1.1, 3.2, 4.6], "r²SCAN+rVV10": [1.1, 3.2, 4.7], "optB88-vdW": [1.0, 3.1, 4.6], "RPBE": [1.2, 3.3, 4.7], "range": [0.2, 0.2, 0.1], "range_without_RPBE": [0.1, 0.1, 0.1]}}}, "in_rev-vdW-DF2": {"apart": {"CH2NH2*": "C to 2 Co; N to 1 Co", "CH2*": "C to 3 Co; H to 1 Co", "NH2*": "N to 2 Co"}, "along_the_path": {"before": {"eV_against_the_top_on_the_structures_mesh": -0.91, "parting_C1–N4_Å": 1.47, "bonded": "C to 2 Co; N to 1 Co"}, "top": {"eV_against_the_top_on_the_structures_mesh": 0.0, "parting_C1–N4_Å": 1.97, "bonded": "C to 3 Co; N to 1 Co"}, "after": {"eV_against_the_top_on_the_structures_mesh": -1.04, "parting_C1–N4_Å": 2.87, "bonded": "C to 3 Co; H to 1 Co; N to 2 Co"}}, "at_the_top": {"bonds_to_the_slab_Å": {"C1–Co(s)": [1.98, 2.06, 2.08], "N4–Co(s)": [1.91]}, "own_bonds_Å": {"C1–H2": 1.12, "C1–H3": 1.1, "N4–H5": 1.02, "N4–H6": 1.02}, "bader_charge_e": -0.49, "bader_charges_e": {"C1": -0.37, "H2": 0.04, "H3": 0.07, "N4": -0.97, "H5": 0.37, "H6": 0.37}, "work_function_eV": {"clean": 5.21, "with_it": 4.24}, "d_band_centre_of_the_bonded_atoms_when_clean_eV": -1.39, "moment_of_the_cell_μB": {"clean": 106.89, "with_it": 105.66}, "largest_move_of_a_slab_atom_Å": 0.09, "wavenumbers_cm-1": "476i 100 176 246 414 436 446 560 632 714 823 920 1284 1482 2701 2936 3352 3460", "structure_Å": "C1 0.00 0.00 1.50; H2 -0.80 -0.63 1.97; H3 0.25 0.79 2.23; N4 1.49 -1.23 1.89; H5 0.99 -1.97 2.39; H6 2.15 -0.75 2.50; Co(s) -1.30 -0.65 0.04; Co(s) -0.04 1.50 0.05; Co(s) 1.22 -0.67 0.08"}}, "run_times": ["a search for a fragment's poses with the learned potential PET-MAD (70 atoms): 150 s on 16 vCPUs (Intel Xeon).", "a search for a step's saddles with the learned potential PET-MAD (70 atoms): 1,021 s on 16 vCPUs (AMD EPYC).", "rev-vdW-DF2 search for a saddle and its ends in our DFT code, with the learned potential PET-MAD choosing the steps, 2 runs (70 atoms): 459 to 1,514 s each on 16 vCPUs (AMD EPYC).", "rev-vdW-DF2 relaxation of a slab in our DFT code (64 atoms): 82 s on 16 vCPUs (Intel Xeon).", "rev-vdW-DF2 single point on a slab in our DFT code, with a search for lower electronic states, 3 runs (64 to 70 atoms): 138 to 294 s each on 16 vCPUs (AMD EPYC, Intel Xeon).", "r²SCAN+rVV10 single point on a slab in our DFT code, with a search for lower electronic states, 2 runs (64 to 70 atoms): 241 to 304 s each on 16 vCPUs (AMD EPYC).", "optB88-vdW single point on a slab in our DFT code, with a search for lower electronic states, 2 runs (64 to 70 atoms): 166 to 277 s each on 16 vCPUs (AMD EPYC, Intel Xeon).", "RPBE single point on a slab in our DFT code, with a search for lower electronic states, 2 runs (64 to 70 atoms): 124 to 147 s each on 16 vCPUs (AMD EPYC).", "searches for saddles and their ends with a learned potential, and not DFT (70 atoms): 4 s on one shared H100.", "rev-vdW-DF2 force constants of an adsorbate by finite differences in our DFT code (70 atoms): 928 s on 16 vCPUs (Intel Xeon)."]}